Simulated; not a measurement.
{"title": "Selective deposition: the packing of a layer of MeSO₃H [methanesulfonic acid] on bare TiN(100)", "series": [{"series": "Selective deposition: a layer of MeSO₃H [methanesulfonic acid] on each surface", "what_changes": "the surface"}, {"series": "Selective deposition: a layer of each inhibitor on bare TiN(100)", "what_changes": "the inhibitor"}], "layer": "a layer of CH₃SO₃ from MeSO₃H, held by O–Ti bonds", "equation": "MeSO₃H → CH₃SO₃* + ½ H₂", "notation": "A star marks what is bound to the surface.", "method": {"slab": "The slab was cut from the bulk crystal, with 4 atomic layers. The lowest 2 are held at the bulk's places. Its pattern was then repeated in a wider cell. For this record DFT relaxed all but the 80 held atoms of the slab's 160 (Ti₈₀N₈₀), in a periodic cell of 13.36 by 13.36 Å at 90° (1.78 nm²) that is 25 Å high.", "dft": "Plane-wave PAW DFT, with a cutoff of 540 eV (around which the plane waves fade out), a 2×2 mesh of k-points shifted from Γ by 0.5 and 0.5 of a step, Gaussian smearing of 0.2 eV and a dipole correction. Each gas is one molecule in a box, at the same cutoff. Structures were converged on r²SCAN+rVV10's own forces, nearly always to 0.04 eV/Å, and to 0.1 unless a doubt says otherwise, by our optimiser, in which a learned potential only chooses the next point. Each energy is then a single point with a search for lower electronic states, magnetic ones included. The values in optB88-vdW, rev-vdW-DF2 and RPBE are such single points on r²SCAN+rVV10's structures, and not those methods' own minima or saddles. RPBE has no dispersion term, so can put a state that dispersion binds, as it does a large adsorbed molecule, far too high.", "form": "Its form is the product of a first reaction on the clean face: scission of its O–H bond at the face's N. Our rule on r²SCAN+rVV10's rates picked it as the likeliest to last, of the forms that were calculated. The hydrogen that it leaves on the face is taken to go as H₂, with no barrier calculated. The fragment may well go on to lose more, which this layer leaves out.", "search": "Molecules were added one at a time, from 1077 starts in all, which the potential PET-MAD (PET-MAD-S 1.6, learned from r²SCAN without spin), with D3(BJ) added, relaxed and ranked. The molecules could change their sites, and evenly spaced starts were tried too. The best were also annealed from 450 K with a second learned potential. At each listed coverage DFT took a few steps from the best few of each search, and relaxed the lowest. A lower packing may exist."}, "known_errors": ["This method's transition states missed our check against measurements: r²SCAN+rVV10 put 18 of 19, mostly of small molecules on silicon and metals, lower against the gas than experiments do, and was off by 0.38 eV on average (76% of their mean size, or 3.7 decades in a rate at 250 °C), and rev-vdW-DF2 by 0.30 eV (59%). A second check judged r²SCAN+rVV10's mean errors by pass marks that we fixed beforehand. Its measurements are mostly of small molecules, and its desorptions mostly of weakly bound ones, near 200 K. The 55 free-energy barriers to desorption from metals were 22% off, mostly too high, which passes, but is no better than guessing one value for all (rev-vdW-DF2 was 30% off, mostly too low, and misses). Without Au and Ag r²SCAN+rVV10's error is 32%, which would miss. The 31 on bare oxides and graphite were 18% off, which passes (rev-vdW-DF2 was 29% off, and misses). The 20 prefactors of desorption were 1.5 decades off, mostly too high, which only just passes, but is no better than guessing one value for all. The 16 free-energy barriers to a first reaction on metals were 26% off, mostly too low, which misses (rev-vdW-DF2 was 26% off, mostly too low, and misses). The 14 free-energy barriers to a layer's decomposition on metals were 51% off, mostly too high, which misses, and is no better than guessing one value for all (rev-vdW-DF2 was 50% off, and misses). The worst was four times too high, in a perfect layer that left its fragments no free site, and 3 more layers gave no value. The 10 chances that a precursor reacts at a collision were 4.2 decades off, too high in 8, which misses, and is no better than guessing one value for all (rev-vdW-DF2 was 4.0 decades off, too high in 8, and misses). About half of those references are our estimates from the dose that saturates a face, whereas the calculation is for its best site. The 12 chances that H₂ or CH₄ reacts at a collision with a metal were 1.6 decades off, too high in 12, which passes (rev-vdW-DF2 was 1.0 decades off, too high in 10, and passes). The 43 full layers' densities were 27% off, which misses. On metals the outcome was right for 42 of 43 molecules that react on heating, and 18 of 27 that leave whole, which misses. Another 5 of its slowest cases hadn't ended. No rate was checked for a precursor of Mo, Ru or Hf, on a native oxide, or for any precursor on a layer.", "Of 30 random early layers that were searched again, twice as hard and from another seed, 28 (nine on conductors) were compared in r²SCAN+rVV10, as the other two had since been given another form. The full layer's count changed in 10 (36%), by one molecule in seven and by two in three, so its density is rough. At the same coverage the mean energy of adding moved by 0.05 eV on average (4% of its mean size), either way. The first molecule's moved by over 0.1 eV in five, and by 0.69 eV (32%) at most.", "Every molecule takes one form, that of the first on the clean face, and counts only if it lies about as close to the face as that. Later reactions, such as further bonds to the face or cross-links, are left out, as are the barriers to adding each molecule. The cell holds a whole number of molecules, so the density comes in steps of 0.56 per nm². A real layer has disorder and gaps that so small a cell can't show.", "Energies are electronic ones, extrapolated to no smearing, with no zero-point, thermal or entropy terms and no spin–orbit coupling. They hold for this slab and coverage, and the slab's size wasn't varied for this case.", "These are calculated steps on ideal slabs, and no forecast of whether or where a film grows, even where the methods agree. A rule that we built on such steps called 22 of 50 published cases of selective deposition rightly (44%), where always saying “no selectivity” gets 25."], "doubts": ["Some of these results are doubtful; see the notes after them."], "coverages": {"about": "An energy of adding is the equation's, for each molecule that was added since the row before, and is negative where that is favourable. Heights are those of each molecule's top atom above the clean face's four highest heavy atoms. The hidden share and the widest opening (a circle's diameter) are of the molecules' van der Waals spheres, seen from straight above. The spacing is the mean distance to the nearest molecule's foot. Charges are Bader's, for each molecule's largest fragment. All but the energies are r²SCAN+rVV10's.", "in_order": [{"molecules": 0, "per_nm2": 0.0, "dipole_e_Å": -0.25, "work_function_eV": 2.81}, {"molecules": 1, "per_nm2": 0.6, "bonds_to_the_face": {"O–Ti": {"for_each_molecule": 2.0, "mean_Å": 2.15}}, "heights_Å": [4.8], "spacing_Å": 13.4, "hidden_share": 0.12, "widest_opening_Å": 13.2, "charge_e": -0.82, "dipole_e_Å": -0.29, "work_function_eV": 2.84}, {"molecules": 2, "per_nm2": 1.1, "bonds_to_the_face": {"O–Ti": {"for_each_molecule": 2.0, "mean_Å": 2.13}}, "heights_Å": [4.8, 4.8], "spacing_Å": 5.9, "hidden_share": 0.24, "widest_opening_Å": 8.7, "charge_e": -0.81, "dipole_e_Å": -0.39, "work_function_eV": 2.92}, {"molecules": 3, "per_nm2": 1.7, "bonds_to_the_face": {"O–Ti": {"for_each_molecule": 2.0, "mean_Å": 2.11}}, "heights_Å": [4.8, 4.8, 4.8], "spacing_Å": 4.7, "hidden_share": 0.36, "widest_opening_Å": 8.1, "charge_e": -0.79, "dipole_e_Å": -0.64, "work_function_eV": 3.17}, {"molecules": 4, "per_nm2": 2.2, "bonds_to_the_face": {"O–Ti": {"for_each_molecule": 2.0, "mean_Å": 2.11}}, "heights_Å": [4.8, 4.8, 4.8, 4.8], "spacing_Å": 4.8, "hidden_share": 0.48, "widest_opening_Å": 5.8, "charge_e": -0.78, "dipole_e_Å": -0.63, "work_function_eV": 3.15}, {"molecules": 6, "per_nm2": 3.4, "bonds_to_the_face": {"O–Ti": {"for_each_molecule": 2.0, "mean_Å": 2.09}}, "heights_Å": [4.4, 4.6, 4.6, 4.8, 4.8, 4.8], "spacing_Å": 4.5, "hidden_share": 0.69, "widest_opening_Å": 3.7, "charge_e": -0.75, "dipole_e_Å": -0.97, "work_function_eV": 3.48}, {"molecules": 7, "per_nm2": 3.9, "bonds_to_the_face": {"O–Ti": {"for_each_molecule": 2.0, "mean_Å": 2.08}}, "heights_Å": [4.4, 4.5, 4.6, 4.6, 4.7, 4.8, 4.8], "spacing_Å": 4.4, "hidden_share": 0.79, "widest_opening_Å": 3.0, "charge_e": -0.74, "dipole_e_Å": -1.14, "work_function_eV": 3.65}, {"molecules": 8, "per_nm2": 4.5, "bonds_to_the_face": {"O–Ti": {"for_each_molecule": 2.2, "mean_Å": 2.13}}, "heights_Å": [4.3, 4.3, 4.5, 4.5, 4.5, 4.5, 4.6, 4.6], "spacing_Å": 4.2, "hidden_share": 0.9, "widest_opening_Å": 1.5, "charge_e": -0.74, "dipole_e_Å": -1.32, "work_function_eV": 3.81}, {"molecules": 9, "per_nm2": 5.0, "bonds_to_the_face": {"O–Ti": {"for_each_molecule": 2.0, "mean_Å": 2.05}}, "heights_Å": [4.5, 4.5, 4.5, 4.5, 4.6, 4.6, 4.6, 4.6, 4.6], "spacing_Å": 4.2, "hidden_share": 0.94, "widest_opening_Å": 3.0, "charge_e": -0.71, "dipole_e_Å": -1.49, "work_function_eV": 3.99}, {"molecules": 10, "per_nm2": 5.6, "is": "the full layer", "bonds_to_the_face": {"O–Ti": {"for_each_molecule": 2.0, "mean_Å": 2.04}}, "heights_Å": [4.5, 4.5, 4.5, 4.5, 4.5, 4.5, 4.5, 4.5, 4.5, 4.6], "spacing_Å": 4.2, "hidden_share": 1.0, "widest_opening_Å": 0.0, "charge_e": -0.7, "dipole_e_Å": -1.51, "work_function_eV": 4.0}, {"molecules": 11, "per_nm2": 6.2, "is": "one more than the full layer", "bonds_to_the_face": {"O–Ti": {"for_each_molecule": 2.1, "mean_Å": 2.06}, "S–Ti": {"for_each_molecule": 0.1, "mean_Å": 2.95}}, "heights_Å": [4.5, 4.6, 4.6, 4.6, 4.6, 4.6, 4.7, 4.8, 4.9, 4.9, 7.7], "spacing_Å": 3.6, "hidden_share": 1.0, "widest_opening_Å": 0.4, "charge_e": -0.71, "dipole_e_Å": -1.55, "cell's_moment_muB": 0.5, "work_function_eV": 4.02}]}, "full_layer": {"criterion": "By our own criterion the layer is full once further molecules would each gain over 2.0 eV less than the first, on average. That is, roughly and within bounds of our own, how much more weakly a molecule could bind and still be taken up and stay at 200 °C.", "molecules": 10, "per_nm2": 5.6, "count_by_each_method_among_the_listed_coverages": {"r²SCAN+rVV10": 10, "rev-vdW-DF2": 10, "optB88-vdW": 10, "RPBE": 10}}, "values": [{"quantity": "the energy of adding the first molecule", "eV": {"r²SCAN+rVV10": -3.04, "rev-vdW-DF2": -2.67, "optB88-vdW": -2.86, "RPBE": -1.79}, "agreement": "The slab's 3 methods with dispersion agree on the sign, and span 0.37 eV, or 12% of r²SCAN+rVV10's value. RPBE, without dispersion, has the same sign as r²SCAN+rVV10."}, {"quantity": "the mean energy of adding a molecule, up to the full layer", "eV": {"r²SCAN+rVV10": -2.96, "rev-vdW-DF2": -2.56, "optB88-vdW": -2.83, "RPBE": -1.15}, "agreement": "The slab's 3 methods with dispersion agree on the sign, and span 0.40 eV, or 14% of r²SCAN+rVV10's value. RPBE, without dispersion, has the same sign as r²SCAN+rVV10."}], "notes": ["On a 3×3 mesh of k-points, r²SCAN+rVV10 moves the first molecule's energy by -0.05 eV (2%).", "On a 3×3 mesh of k-points, r²SCAN+rVV10 moves the full layer's mean energy by -0.02 eV (1%).", "optB88-vdW's values are less sure, since the program warned of the cell with 11 molecules (density in vacuum).", "rev-vdW-DF2's values are less sure, since the program warned of the cell with 11 molecules (density in vacuum).", "RPBE's values are less sure, since the program warned of the cell with 1 molecule, the cell with 2 molecules and the cell with 11 molecules (density in vacuum)."], "structure": {"about": "The full layer as r²SCAN+rVV10 relaxed it, in Å, without the hydrogens on carbon. The vacuum lies along +z.", "cell_in_the_plane": [[13.36, 0.0], [0.0, 13.36]], "molecules": ["C 1.89 6.24 16.34; S 1.28 7.46 15.24; O 0.75 8.53 16.04; O 2.43 7.88 14.39; O 0.25 6.79 14.39", "C -0.78 -1.77 16.34; S -1.39 -0.56 15.24; O -1.92 0.51 16.04; O -0.24 -0.13 14.39; O -2.42 -1.22 14.39", "C 0.55 2.23 16.34; S -0.06 3.45 15.24; O -0.59 4.52 16.04; O 1.09 3.88 14.39; O -1.09 2.79 14.39", "C 5.90 4.91 16.34; S 5.29 6.12 15.24; O 4.75 7.19 16.04; O 6.44 6.55 14.39; O 4.26 5.46 14.39", "C 3.22 10.25 16.34; S 2.62 11.47 15.24; O 2.08 12.53 16.04; O 3.77 11.89 14.39; O 1.59 10.80 14.39", "C 4.56 0.90 16.34; S 3.95 2.11 15.24; O 3.42 3.18 16.04; O 5.10 2.54 14.39; O 2.92 1.45 14.39", "C 9.90 3.57 16.34; S 9.30 4.79 15.24; O 8.76 5.85 16.04; O 10.45 5.21 14.39; O 8.27 4.12 14.39", "C 11.24 7.58 16.34; S 10.63 8.79 15.24; O 10.10 9.86 16.04; O 11.78 9.22 14.39; O 9.60 8.13 14.39", "C 8.57 -0.44 16.34; S 7.96 0.78 15.24; O 7.43 1.85 16.04; O 9.11 1.20 14.39; O 6.93 0.11 14.39", "C 7.23 8.91 16.34; S 6.62 10.13 15.24; O 6.09 11.20 16.04; O 7.77 10.56 14.39; O 5.59 9.46 14.39"], "atoms_of_the_face_that_they_are_bonded_to": "Ti 0.00 0.00 12.37; Ti 2.67 1.34 12.37; Ti 12.02 9.35 12.37; Ti 1.34 10.69 12.37; Ti 4.01 12.02 12.37; Ti 6.68 0.00 12.37; Ti 9.35 1.33 12.37; Ti 0.00 6.68 12.37; Ti 2.67 8.01 12.37; Ti 5.35 9.35 12.37; Ti 8.01 10.69 12.37; Ti 10.69 12.02 12.37; Ti 12.02 2.67 12.37; Ti 1.33 4.01 12.37; Ti 4.01 5.34 12.37; Ti 6.68 6.68 12.37; Ti 9.35 8.02 12.37; Ti 5.34 2.67 12.37; Ti 8.02 4.01 12.37; Ti 10.68 5.34 12.37"}, "notes_on_the_results": {"doubts": ["The program warned of the cell with 11 molecules (density in vacuum)."]}, "run_times": ["search for a layer's packing with the learned potential PET-MAD and D3(BJ), 11 runs (168 to 248 atoms): 436 to 2,053 s each on 32 vCPUs (AMD EPYC, Intel Xeon).", "r²SCAN+rVV10 relaxation, with the learned potential PET-MAD choosing the steps, 3 runs (160 to 232 atoms): 131 to 484 s each on 16 vCPUs (AMD EPYC, Intel Xeon).", "r²SCAN+rVV10 single point, with a search for lower electronic states, 13 runs (160 to 248 atoms): 847 to 4,445 s each on 16 vCPUs (AMD EPYC, Intel Xeon).", "anneals by molecular dynamics, and relaxations with a learned potential, and not DFT, 10 runs (168 to 248 atoms): 122 to 160 s each on one shared H100.", "r²SCAN+rVV10 start of a relaxation, with the learned potential PET-MAD choosing the steps, 45 runs (168 to 248 atoms): 164 to 1,198 s each on 16 vCPUs (AMD EPYC, Intel Xeon).", "r²SCAN+rVV10 relaxation, with the learned potential PET-MAD choosing the steps (248 atoms): 1,036 s on 32 vCPUs (AMD EPYC).", "r²SCAN+rVV10 single point, with a search for lower electronic states, 4 runs (160 to 248 atoms): 1,363 to 2,634 s each on 32 vCPUs (AMD EPYC, Intel Xeon).", "r²SCAN+rVV10 relaxation of a molecule in the DFT code, with the learned potential PET-MAD choosing the steps, 2 runs (2 to 9 atoms): 11 to 33 s each on 8 vCPUs (AMD EPYC).", "r²SCAN+rVV10 single point of a molecule in the DFT code, with a search for lower electronic states, 2 runs (2 to 9 atoms): 20 to 40 s each on 8 vCPUs (AMD EPYC).", "search for a layer's weakest molecule with the learned potential PET-MAD and D3(BJ) (240 atoms): 108 s on 16 vCPUs (AMD EPYC).", "rev-vdW-DF2 single point, with a search for lower electronic states, 10 runs (160 to 240 atoms): 267 to 1,513 s each on 16 vCPUs (AMD EPYC, Intel Xeon).", "optB88-vdW single point, with a search for lower electronic states, 10 runs (160 to 240 atoms): 420 to 1,725 s each on 16 vCPUs (AMD EPYC, Intel Xeon).", "RPBE single point, with a search for lower electronic states, 10 runs (160 to 240 atoms): 409 to 1,707 s each on 16 vCPUs (AMD EPYC, Intel Xeon).", "rev-vdW-DF2 single point, with a search for lower electronic states (248 atoms): 834 s on 32 vCPUs (Intel Xeon).", "optB88-vdW single point, with a search for lower electronic states (248 atoms): 543 s on 32 vCPUs (AMD EPYC).", "RPBE single point, with a search for lower electronic states (248 atoms): 516 s on 32 vCPUs (AMD EPYC).", "rev-vdW-DF2 single point of a molecule in the DFT code, with a search for lower electronic states, 2 runs (2 to 9 atoms): 18 to 30 s each on 8 vCPUs (AMD EPYC).", "optB88-vdW single point of a molecule in the DFT code, with a search for lower electronic states, 2 runs (2 to 9 atoms): 16 to 35 s each on 8 vCPUs (AMD EPYC).", "RPBE single point of a molecule in the DFT code, with a search for lower electronic states, 2 runs (2 to 9 atoms): 9 to 17 s each on 8 vCPUs (AMD EPYC, Intel Xeon)."]}